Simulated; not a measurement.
{"formula": "HgCrIO6", "space_group": "P312", "property": "magnetocrystalline anisotropy and orbital moments", "method": {"name": "r²SCAN with spin–orbit coupling, in the projected form, by second variation", "program": "dft", "known_error": "On insulators with first-row d³ or high-spin d⁵ ions in our tests, it missed the measured anisotropy by up to 0.35 meV per magnetic atom. On eight of those in the DFT code, second variation missed by up to 0.13 meV, which was half of that crystal's measured value, and gave the wrong sign for one with a tiny anisotropy. r²SCAN has no unique form for spins that can tilt. On 60 random magnets with small cells, in the DFT code but with older PAW data and coarser k-meshes, the spin–orbit part in its multicollinear form, which we trust less, differed from the projected form's by a median of 21%, and had the other sign for 6. In the projected form, second variation came within 10% of self-consistent runs for 56 of the 58 of those that had both."}, "notes": ["These values belong to the calculated collinear order, which may well not be the real one, and another order would have others.", "With so heavy an element, second variation can be a third off a self-consistent result.", "The anisotropy is for 0 K, and includes the dipolar energy. We haven't tested the orbital moments against measurements.", "The remaining notes are on the crystal's structure and ground state.", "r²SCAN can choose the wrong magnetic order, or give one to a crystal that really has none."], "caution": "The crystal's structure or ground state is in some doubt; see the notes after the results.", "structure": {"cell": {"a": 5.136, "c": 4.945}, "sites": [["Hg", "1a", 0, 0, 0], ["Cr", "1d", "1/3", "2/3", 0.5], ["I", "1f", "2/3", "1/3", 0.5], ["O", "6l", 0.3771, 0.0106, 0.7132]], "relaxed_in": "r²SCAN", "starting_structure": "a calculated one from the Alexandria database"}, "values": {"anisotropy_constant_MJ_per_m3": 0.1, "anisotropy_energy_meV_per_magnetic_atom": 0.073, "easy_axis": "[0 0.02 1]", "direction_is_clear_of_the_known_error": false, "orbital_moments_μB": {"spins along [0 0.02 1]": {"Cr": -0.026}, "spins along [0 1 −0.02]": {"Cr": -0.025}}}, "ground_state": {"method": "r²SCAN", "program": "dft", "energy_above_hull_meV_per_atom": 46, "magnetic_order": "antiferromagnetic"}, "notes_on_the_results": {"notes": ["In the calculated order, spins are opposed in all of the Cr–Cr pairs at 4.94 Å and in 2/3 at 5.14 Å. The real crystal's pattern can be another.", "Spin–orbit coupling is added to the collinear state by second variation. In r²SCAN the spin moments within atomic spheres are Cr ±2.33 μB. Without spin–orbit coupling, and on a rough k-mesh, the gap is about 0.5 eV.", "The easiest direction comes out as [0 0.02 1]. Spins along [0 1 −0.02] cost 0.073 meV per magnetic atom more, and along [210], the hardest, 0.075. The barrier between the first two is K = 0.103 MJ/m³. In our tests on insulators semilocal functionals have missed by as much as this K, so which direction is easiest is in some doubt. The order has less symmetry than the crystal, and this is for the domain whose spins are reversed by the shortest step along [110] and kept by that along b.", "In meV per magnetic atom, the energy along [0 1 −0.02] less that along [0 0.02 1] is made of +0.084 from spin–orbit coupling in second variation and −0.011 from the dipolar fields between the atoms (without a sample's shape). Half the change in each element's spin–orbit energy is Hg −0.009, Cr +0.066, I +0.028, O +0.001. That splits what two elements cause together equally between them, and would add up to the first part if second order were exact.", "Orbital moments are means over a site's atoms, projected on orthogonalised (Löwdin) atomic orbitals, in second variation, and positive where parallel to the atom's spin.", "The dipolar part is summed over the spin density of the run without spin–orbit coupling. It leaves out each atom's field on itself, taking an atom to be all the points that lie nearest to it. With touching spheres as the atoms, it would be −0.006 meV per magnetic atom, in place of −0.011.", "In its projected form, r²SCAN sees the spin density only along the direction that is being tested, so a tilt of the spins away from that direction has no exchange field.", "The finest k-mesh has 600 points, with a smearing of 0.05 eV. The directions are compared by their free energies at that smearing. The PAW data and the cutoff, of 594 eV, are the defaults of the DFT code.", "The remaining notes are on the crystal's structure and ground state.", "A non-collinear magnetic order, of which none was calculated, is likely to be lower.", "Without a U, the gap in r²SCAN of a compound with moments on an open d shell can be several times too narrow."]}, "run_times": {"this_property": ["r²SCAN single point (18 atoms, 75 k-points, spin-polarised): 34 s on 4 vCPUs (Intel Xeon).", "NumPy and SciPy, dipolar sum over the spin density: 11 s on 4 vCPUs (Intel Xeon).", "r²SCAN single point with force-theorem magnetic anisotropy, continued from the converged state (18 atoms, 75 k-points, 600-point k-mesh for the non-self-consistent bands, spin-polarised): 6.8 min on 4 vCPUs (Intel Xeon).", "Together these used 30 vCPU-minutes."]}}